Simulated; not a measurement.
{"formula": "Na2Sc2TiSe6", "space_group": "C2/m", "property": "orbital make-up of the electronic states", "method": {"name": "r²SCAN, with Löwdin's projections of the states", "program": "our DFT code", "known_error": "In our tests on 61 crystals, our DFT code and VASP agreed within 0.05 eV on a centre and 1 point on a share nine times in ten, but another choice of orbitals often changes a share by 10 to 60% of itself, and typically moves a centre by 0.1 eV, or by 0.3 for an early metal's d and 0.7 for a metal's p."}, "notes": ["Our DFT code projects the states on free atoms' orbitals, made orthogonal by Löwdin's method, and our own script averages over energy, so counts and shares are approximate.", "A shell's centre is the mean energy of the middle 80% of its filled states, over all its element's atoms, and its marks are the means around their 10% and 90% points. Its count includes its share of the bonds, so a formally empty shell has one too.", "Energies are from the valence-band top, and states are counted down to −17 eV. A shell may have gaps between its marks, so its centre is a mean and needn't be a level. Weight in a distant band can pull a mark far out, and the centre too.", "The shares of the highest filled and the lowest empty state are means over any states that are degenerate with them. Those within 0.3 eV can differ, since a flatter band nearby can outweigh that state.", "The rest of the states lies in shells that aren't named, such as most elements' outer s, or in no orbital, as between the atoms. Most metals' empty p shells aren't projected on, so their neighbours' counts and shares take in part of that weight.", "The d shell of Sc is wide enough to take in part of the neighbours' states, so its weight in the filled states can be too high.", "These states are calculated without spin–orbit coupling, which would split Se 4p."], "values": {"filled_shells": {"Sc 3d": {"electrons_per_atom": 1.6, "centre_eV": null, "lower_mark_eV": null, "upper_mark_eV": -1.3}, "Ti 3d": {"electrons_per_atom": 2.5, "centre_eV": -2.77, "lower_mark_eV": null, "upper_mark_eV": -1.7}, "Se 4p": {"electrons_per_atom": 4.8, "centre_eV": -2.38, "lower_mark_eV": -3.8, "upper_mark_eV": -1.0}}, "shares_within_0.3_eV_of_the_valence_band_top_percent": {"Se 4p": 93, "Sc 3d": 3, "Ti 3d": 3, "the rest": 2}, "shares_within_0.3_eV_of_the_conduction_band_bottom_percent": {"Ti 3d": 76, "Se 4p": 11, "Sc 3d": 9, "the rest": 4}, "shares_of_the_highest_filled_state_percent": {"Se 4p": 98, "the rest": 1}, "shares_of_the_lowest_empty_state_percent": {"Ti 3d": 72, "Sc 3d": 14, "Se 4p": 8, "the rest": 6}}, "structure": {"cell": {"a": 6.63, "b": 11.413, "c": 7.344, "beta": 107.79}, "sites": [["Na", "4g", 0, 0.1697, 0], ["Sc", "4h", 0, 0.3326, 0.5], ["Ti", "2c", 0, 0, 0.5], ["Se", "4i", 0.2477, 0, 0.287], ["Se", "8j", 0.2339, 0.1596, 0.7148]], "relaxed_in": "r²SCAN", "starting_structure": "a calculated one from the Alexandria database"}, "ground_state": {"method": "r²SCAN", "program": "our DFT code", "energy_above_hull_meV_per_atom": 26, "magnetic_order": "none"}, "notes_on_the_results": {"notes": ["Part of Sc 3d lies far down, among the s bands, which pull its lower mark down to −8.5 eV, and can pull its centre too, which comes out at −2.56 eV, so neither is given as a value.", "Part of Ti 3d lies far down, among the s bands, which pull its lower mark down to −6.3 eV, so that isn't given as a value.", "The remaining notes are on the crystal's structure and ground state.", "At its size, the gap in r²SCAN is typically 20 to 40% too narrow, by our tests, and can be under half the real one."]}, "run_times": {"this_property": ["Our DFT code, r²SCAN single point with density of states (11 atoms, 180 k-points, 800-point k-mesh for the density of states): 26 s on 16 vCPUs (AMD EPYC)."]}}